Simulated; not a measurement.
{"formula": "CsRbGa2H8", "space_group": "R-3m", "property": "relaxed structure and formation energy", "method": {"name": "r²SCAN", "program": "dft", "known_error": "On compounds other than oxides and halides in our tests, it missed measured formation enthalpies by 0.06 eV per atom and volumes by 1.6% on average. Its competing phases and elements may have used any of our builds. Put on one zero, their energies agreed within 0.13 meV per atom in nine of ten, but about one magnetic run in fifty ended in another state."}, "notes": ["A learned potential took the relaxation's first steps, and DFT finished it. No distortion of lower symmetry was looked for, except any that an order of spins or orbitals brings, so the crystal may be unstable against one.", "The hull is built from a list of measured and predicted phases of these elements, in the same method. Most of those were relaxed by a learned potential and then loosely by DFT, which in a few left the potential's cell as it was.", "The formation energy leaves out zero-point energy, which matters with so much hydrogen.", "A label such as H1 counts that element's sites, in the structure's order.", "The formation energy is relative to bcc Cs, bcc Rb, α-Ga and H₂ molecules.", "Our list of phases has no other structure of this formula, so none was compared.", "The gap in r²SCAN is typically 20 to 30% too narrow, by our tests."], "values": {"formation_energy_eV_per_atom": -0.26, "energy_above_hull_meV_per_atom": 10, "cohesive_energy_eV_per_atom": 2.41, "band_gap_eV": 5.0, "gap_is_direct": false, "least_direct_gap_eV": 5.26, "density_g_per_cm3": 2.69, "volume_Å3_per_atom": 18.8, "magnetic_order": "none", "dimensions_of_bonding": 3, "is_polar": false, "nearest_neighbours_Å": {"Ga–H": 1.58, "Rb–H": 3.17, "Cs–H": 3.19}, "neighbours": {"Cs": "12 H (6 at 3.19 and 6 at 3.25 Å)", "Rb": "12 H at 3.17 Å", "Ga": "4 H (3 at 1.58 and 1 at 1.59 Å) [GaH₄ tetrahedron]", "H1": "1 Ga at 1.59 Å and 3 Cs at 3.25 Å", "H2": "1 Ga at 1.58 Å, 2 Rb at 3.17 Å and 1 Cs at 3.19 Å"}, "shortest_distances_of_other_pairs_Å": {"Rb–Ga": 3.81, "Cs–Ga": 3.87}, "lowest_mixture_of_other_formulas": [{"formula": "CsGaH4", "space_group": "Pnma", "share_of_atoms": 0.5, "formation_energy_eV_per_atom": -0.278, "structure_is_from": "the Materials Project"}, {"formula": "RbGaH4", "space_group": "Pnma", "share_of_atoms": 0.5, "formation_energy_eV_per_atom": -0.262, "structure_is_from": "the Materials Project"}], "energy_above_that_mixture_meV_per_atom": 10}, "structure": {"cell": {"a": 5.531, "c": 25.544}, "sites": [["Cs", "3a", 0, 0, 0], ["Rb", "3b", 0, 0, 0.5], ["Ga", "6c", 0, 0, 0.2478], ["H", "6c", 0, 0, 0.3102], ["H", "18h", 0.1562, 0.8438, 0.7725]], "relaxed_in": "r²SCAN", "before_relaxation": {"source": "a calculated one from the Alexandria database", "space_group": "R-3m", "cell": {"a": 5.492, "c": 25.604}, "sites": [["Cs", "3a", 0, 0, 0], ["Rb", "3b", 0, 0, 0.5], ["Ga", "6c", 0, 0, 0.248], ["H", "6c", 0, 0, 0.3107], ["H", "18h", 0.1584, 0.8416, 0.7727]]}}, "notes_on_the_results": {"notes": ["No moments survive from a start with parallel spins.", "The band gap is indirect, from Γ to the zone-boundary point k = (0, 0.5, 1). The least direct gap lies at the zone-boundary point k = (0, 0.5, 1). Here k is in the reciprocal axes of the conventional cell."]}, "run_times": {"relaxation_and_ground_state": ["The learned potential PET-MAD, first guess at the structure, which DFT may not use (12 atoms): 13 s on 4 vCPUs (AMD EPYC).", "r²SCAN single point, 2 runs (12 atoms): 8 s (49 k-points, spin-polarised) and 11 s (196 k-points) on 4 vCPUs (Intel Xeon).", "r²SCAN relaxation (12 atoms, 49 k-points, 5 steps): 11 s on 4 vCPUs (AMD EPYC).", "r²SCAN single point with band energies, 2 runs (12 atoms, 49 k-points): 4 s (bands at 8 k-points) and 8 s (bands at 36 k-points) on 4 vCPUs.", "Together these used 3.7 vCPU-minutes."]}}